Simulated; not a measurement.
{"formula": "TlVI3", "space_group": "C2/c", "property": "relaxed structure and formation energy", "method": {"name": "r²SCAN+U+rVV10 (U = 1 eV on V)", "program": "our DFT code", "known_error": "On oxides and halides with a U in our tests, it missed measured formation enthalpies by 0.03 eV per atom and volumes by 2% on average. Its competing phases and elements may have used any of our builds. Put on one zero, their energies agreed within 0.13 meV per atom in nine of ten, but about one magnetic run in fifty ended in another state."}, "notes": ["A learned potential took the relaxation's first steps, and DFT finished it. No distortion of lower symmetry was looked for, except any that an order of spins or orbitals brings, so the crystal may be unstable against one.", "The values with spin–orbit coupling rest on a further run, with no atom moved and the spins started along c. All the others leave it out. In our tests on six compounds, our DFT code and VASP differed by 0.01 eV per atom on average in the coupling's effect on the formation energy.", "The hull is built from a list of measured and predicted phases of these elements, in the same method. Most of those were relaxed by a learned potential and then loosely by DFT, which in a few left the potential's cell as it was.", "The energies of the metals with a U, and of O₂, F₂ and Cl₂, each have a shift that is fitted to measured formation enthalpies.", "A label such as I1 counts that element's sites, in the structure's order.", "The formation energy is relative to hcp Tl, V's fitted energy and solid I₂.", "Its gap is called direct or indirect in the zone of the magnetic cell, which is twice as large as the crystal's primitive cell and folds its bands.", "In our tests on five chlorides and bromides, the gap in r²SCAN with a U was up to 1.5 eV too narrow.", "With spin–orbit coupling a gap in r²SCAN+U+rVV10 is usually too narrow, so it needn't be nearer the real one than the gap without.", "r²SCAN+U+rVV10 can choose the wrong magnetic order, or give one to a crystal that really has none."], "caution": "Some of these results are doubtful; see the notes after them.", "values": {"formation_energy_eV_per_atom": -0.72, "energy_above_hull_meV_per_atom": 36, "band_gap_eV": 2.5, "gap_is_direct": false, "least_direct_gap_eV": 2.52, "density_g_per_cm3": 5.96, "volume_Å3_per_atom": 35.44, "magnetic_order": "antiferromagnetic", "kind_of_order_is_decided_in_this_method": true, "net_moment_μB_per_formula_unit": 0.0, "formation_energy_with_spin_orbit_eV_per_atom": -0.672, "band_gap_with_spin_orbit_eV": 2.23, "dimensions_of_bonding": 3, "is_polar": false, "nearest_neighbours_Å": {"V–I": 2.83, "Tl–I": 3.47}, "neighbours": {"Tl": "8 I at 3.47 to 3.89 Å [2 more I at 4.61 Å]", "V": "6 I (2 at 2.83, 2 at 2.85 and 2 at 2.89 Å) [VI₆ octahedron]", "I1": "2 V at 2.89 Å (73° apart) and 4 Tl (2 at 3.80 and 2 at 3.89 Å)", "I2": "2 V at 2.83 and 2.85 Å (74° apart) and 2 Tl at 3.47 and 3.54 Å"}, "shortest_distances_of_other_pairs_Å": {"V–V": 3.43}, "lowest_mixture_of_other_formulas": [{"formula": "Tl4VI6", "space_group": "P4/mnc", "share_of_atoms": 0.55, "formation_energy_eV_per_atom": -0.741, "structure_is_by_analogy": true}, {"formula": "VI2", "space_group": "P-3m1", "share_of_atoms": 0.45, "formation_energy_eV_per_atom": -0.774, "structure_is_from": "the Materials Project"}], "energy_above_that_mixture_meV_per_atom": 36}, "structure": {"cell": {"a": 7.641, "b": 14.013, "c": 6.858, "beta": 105.14}, "sites": [["Tl", "4e", 0, 0.2822, 0.25], ["V", "4a", 0, 0, 0], ["I", "4e", 0, 0.8341, 0.25], ["I", "8f", 0.2318, 0.4211, 0.669]], "relaxed_in": "r²SCAN+U+rVV10 (U = 1 eV on V)", "before_relaxation": {"source": "a calculated one from the Alexandria database", "space_group": "C2/m", "cell": {"a": 13.895, "b": 8.105, "c": 7.029, "beta": 101.89}, "sites": [["Tl", "4i", 0.289, 0, 0.3021], ["V", "2a", 0, 0, 0], ["V", "2c", 0, 0, 0.5], ["I", "4i", 0.1657, 0, 0.8175], ["I", "8j", 0.0822, 0.239, 0.285]]}}, "notes_on_the_results": {"notes": ["The crystal's relaxation began in space group C2/m with 10 atoms in the primitive cell, and didn't keep that symmetry.", "Through its 8 I, Tl shares faces with 2 Tl and 2 V, edges with 2 Tl and 2 V, and corners with 4 Tl and 6 V. Through its 6 I, V shares faces with 2 Tl and 2 V, edges with 2 Tl, and corners with 6 Tl.", "Another structure of this formula, one built by analogy with a form of TlMnI₃, in space group Pnma, lies 33 meV per atom below the crystal. That structure has a formation energy of −0.753 eV per atom and 33.9 Å³ per atom, and is listed with 20 atoms in its primitive cell. On its own mesh of k-points, that structure's gap is 2.1 eV in r²SCAN+U+rVV10 (a full calculation may find another magnetic order, and a gap that differs by about 1 eV).", "Occupations of the d shells' natural orbitals, out of 1 for each spin, with U = 1 eV on V: V, majority 0.99 × 2, 0.97, 0.21, 0.19 and minority 0.15, 0.13, 0.05, 0.03 × 2.", "Its band edges weren't searched for again with spin–orbit coupling, so its gap with that may be too wide."]}, "run_times": {"relaxation_and_ground_state": ["The learned potential PET-OMat, first guess at the structure, which DFT may not use (10 atoms): 12 s on 4 vCPUs (AMD EPYC).", "Our DFT code, r²SCAN+U+rVV10 single point, 9 runs (10 atoms): from 17 s (24 k-points, light settings) to 44 s (30 k-points, spin-polarised) on 4 vCPUs (Intel Xeon), summing to 3.9 min.", "Our DFT code, r²SCAN+U+rVV10 single point, 11 runs (spin-polarised, light settings): from 6 s (20 atoms, 15 k-points) to 24 s (40 atoms, 8 k-points) on 16 vCPUs, summing to 2.4 min.", "Our DFT code, r²SCAN+U+rVV10 relaxation, 9 runs (spin-polarised): from 11 s (10 atoms, 135 k-points, 2 steps) to 2.8 min (20 atoms, 72 k-points, 2 steps) on 16 vCPUs, summing to 9.4 min.", "Our DFT code, r²SCAN+U+rVV10 single point with band energies, 5 runs (20 atoms, spin-polarised): from 20 s (12 k-points, bands at 11 k-points) to 3.1 min (72 k-points, bands at 114 k-points) on 16 vCPUs, summing to 7.0 min.", "Our DFT code, r²SCAN+U+rVV10+SOC single point with band energies (20 atoms, 12 k-points, bands at 11 k-points): 30 s on 16 vCPUs (AMD EPYC).", "Together these used 5.4 vCPU-hours."]}}